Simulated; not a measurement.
{"formula": "Y4NiMn3O12", "space_group": "P-1", "property": "magnetic ordering temperature, exchange couplings and magnons", "method": {"name": "r²SCAN+U (U = 2.4 eV on Ni and 1.7 eV on Mn) fit to collinear orders' energies, with a classical Monte Carlo", "program": "The DFT code and UppASD 6.0.2", "known_error": "On oxides and fluorides with a U it was mostly too low, and came within a quarter of the measured ordering temperature for 7 of 9 in our first test but only 1 of 11 in a second, where it gave 0.1 to 2 times the measured one, and it was far too high for a ferromagnetic iodide."}, "notes": ["The couplings are from the energies of collinear orders, with the relaxed crystal held. 23 runs were made, in cells of up to 40 atoms. The k-meshes have 48 to 80 points.", "The Curie–Weiss temperature is much rougher than an ordering temperature, and can have the wrong sign where couplings compete.", "A coupling's neighbours are the number of such pairs that an atom of its first site has, on average.", "With a U the couplings and magnons may still be too strong. Classical spins order too low, which can hide that in the temperature.", "An element's sites are numbered as they come in the structure.", "The remaining notes are on the crystal's structure and ground state.", "In our tests on oxides, the gap in r²SCAN with a U missed measured ones by 0.5 eV on average, and was about as often too wide as too narrow.", "r²SCAN+U can choose the wrong magnetic order, or give one to a crystal that really has none."], "caution": "Some of these results are doubtful; see the notes after them.", "values": {"curie_temperature_K": 200, "mean_field_temperature_K": 307, "curie_weiss_temperature_K": 302, "model_keeps_the_order": true, "magnon_bandwidth_meV": 88, "spin_wave_stiffness_meV_Å2": 99, "exchange_stiffness_pJ_per_m": 2.3, "mean_spins_with_what_they_induce_μB": {"Ni": 2.0, "Mn1": 4.0, "Mn2": 3.0, "Mn3": 4.0}, "chief_couplings": [{"pair": "Ni–Mn1", "distance_Å": 3.77, "neighbours": 2, "J_meV": 3.6}, {"pair": "Mn2–Mn3", "distance_Å": 3.77, "neighbours": 2, "J_meV": 17.4}, {"pair": "Ni–Mn2", "distance_Å": 3.82, "neighbours": 2, "J_meV": 8.8}, {"pair": "Ni–Mn2", "distance_Å": 3.86, "neighbours": 2, "J_meV": 7.4}, {"pair": "Mn1–Mn3", "distance_Å": 3.82, "neighbours": 2, "J_meV": 10.2}, {"pair": "Mn1–Mn3", "distance_Å": 3.86, "neighbours": 2, "J_meV": 22.3}, {"pair": "Mn1–Mn1", "distance_Å": 5.24, "neighbours": 2, "J_meV": 1.0}, {"pair": "Mn3–Mn3", "distance_Å": 5.24, "neighbours": 2, "J_meV": 1.0}, {"pair": "Ni–Mn3", "distance_Å": 5.35, "neighbours": 2, "J_meV": 4.2}, {"pair": "Ni–Mn3", "distance_Å": 5.38, "neighbours": 2, "J_meV": -5.1}, {"pair": "Ni–Mn3", "distance_Å": 5.38, "neighbours": 2, "J_meV": 0.35}, {"pair": "Mn1–Mn2", "distance_Å": 5.38, "neighbours": 4, "J_meV": 0.5}]}, "structure": {"cell": {"a": 5.24, "b": 5.618, "c": 7.535, "alpha": 89.95, "beta": 90.64, "gamma": 90.61}, "sites": [["Y", "2i", 0.0197, 0.4227, 0.2454], ["Y", "2i", 0.4815, 0.9285, 0.2486], ["Ni", "1a", 0, 0, 0], ["Mn", "1b", 0, 0, 0.5], ["Mn", "1e", 0.5, 0.5, 0], ["Mn", "1h", 0.5, 0.5, 0.5], ["O", "2i", 0.1069, 0.966, 0.7441], ["O", "2i", 0.2038, 0.6857, 0.0519], ["O", "2i", 0.2059, 0.6799, 0.4424], ["O", "2i", 0.3037, 0.1874, 0.4464], ["O", "2i", 0.3188, 0.2084, 0.0573], ["O", "2i", 0.3882, 0.4617, 0.7591]], "relaxed_in": "r²SCAN+U (U = 2.4 eV on Ni and 1.7 eV on Mn)", "starting_structure": "a calculated one from the Materials Project"}, "ground_state": {"method": "r²SCAN+U", "program": "dft", "energy_above_hull_meV_per_atom": 8, "magnetic_order": "ferromagnetic"}, "notes_on_the_results": {"notes": ["Some of its fitted couplings may be false, so none of these values can be relied on.", "They are fitted to E = −Σ J e·e over pairs of unit vectors, so a positive J favours parallel spins. There are 16 couplings, out to 5.4 Å, which take in those of longer bonds. Of the couplings, 3 are too small to tell from none, and taken as none. The fit misses the energies by 0.24 meV per spin, where those energies span 70 meV per spin.", "All of one atom's couplings add up to: Ni +38.4, Mn1 +76.1, Mn2 +69.3, Mn3 +101 meV.", "In the model this order is stable against every small turn, so no spiral, canting or other order lies lower.", "The magnons are from linear spin-wave theory without anisotropy. Their stiffness is the geometric mean of three principal values that run from 52 to 140 meV Å².", "The fit has strong couplings of opposite signs at about 5.3 Å. They may stand in for a longer bond that it lacks, in which case its ordering temperature and magnons may be far off.", "With the same couplings, quantum spins that all had one S would have mean-field and Curie–Weiss temperatures (S + 1)/S times as large as these classical ones. But the model's moments differ in size, and if the real spins do too, no such factor holds."]}, "run_times": {"this_property": ["r²SCAN+U single point, 23 runs (spin-polarised): from 15 s (20 atoms, 80 k-points) to 87 s (40 atoms, 48 k-points) on 16 vCPUs (AMD EPYC), summing to 13 min.", "UppASD, classical Heisenberg Monte Carlo temperature scan with the model's ground state and spin waves (4 spins and 24 couplings per cell, supercells of some thousands of spins): 35 s on 16 vCPUs (AMD EPYC).", "Together these used 3.6 vCPU-hours."]}}